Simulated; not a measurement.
{"material": "amorphous Ge₄₈Se₄₀Te₁₂", "nominal_atomic_percent": {"Ge": 48.0, "Se": 40.0, "Te": 12.0}, "how_its_cells_were_made": "A learned potential (a NEP) cooled 6 melts of about 100 atoms (starting temperature 1200 K) at 0.7 K/ps, under 0.3 GPa, and another, PET-MAD, annealed them. VASP, in r²SCAN+rVV10 without spin, then relaxed each glass's atoms and volume at 0 K. The melts were cooled under a load, which was chosen to bring six trial glasses near their measured densities. So fast a quench leaves more disorder than a real glass has, and the composition may really crystallise or unmix.", "cell": "Number 4 of 6. One cell's values scatter about the glass's.", "atoms_in_the_cell": {"Ge": 48, "Se": 40, "Te": 12}, "structure": {"method": "A learned potential's quench, last relaxed in r²SCAN+rVV10 by our DFT code.", "cubic_cell_side_angstrom": 14.049, "positions_angstrom": {"Ge": [[10.66, 13.36, 4.83], [10.42, 8.37, 4.56], [14.01, 8.59, 0.59], [5.75, 9.66, 8.97], [5.9, 13.87, 9.62], [0.38, 8.0, 11.03], [4.96, 13.05, 3.81], [4.91, 2.31, 1.08], [7.68, 9.31, 12.05], [10.89, 6.77, 12.05], [9.79, 2.99, 1.92], [1.83, 7.33, 8.34], [2.97, 11.89, 8.03], [2.77, 10.75, 1.65], [13.18, 10.84, 3.31], [1.46, 0.77, 11.82], [3.75, 5.44, 0.31], [8.58, 7.73, 7.54], [3.45, 9.07, 3.78], [12.84, 4.89, 0.77], [0.13, 12.79, 10.82], [5.85, 5.81, 8.77], [10.75, 4.62, 7.99], [2.56, 12.51, 4.62], [11.56, 9.95, 7.6], [7.83, 3.11, 8.85], [11.17, 11.99, 9.68], [2.17, 11.24, 10.27], [10.04, 4.77, 5.65], [3.89, 9.45, 10.65], [13.26, 3.36, 4.46], [4.05, 2.84, 8.83], [10.15, 9.86, 0.78], [5.01, 5.85, 3.59], [6.52, 12.44, 0.42], [13.64, 2.86, 2.03], [9.47, 1.22, 8.49], [12.25, 6.51, 8.48], [6.49, 9.86, 1.97], [2.7, 0.25, 7.46], [11.48, 1.12, 12.61], [1.82, 1.69, 1.13], [7.95, 1.17, 1.94], [7.23, 4.47, 2.88], [11.7, 4.4, 12.71], [11.67, 8.19, 13.91], [11.58, 1.66, 5.42], [1.48, 5.83, 4.05]], "Se": [[4.99, 1.1, 7.37], [2.08, 10.69, 6.16], [12.8, 2.84, 11.33], [6.29, 2.2, 3.46], [4.12, 12.9, 1.45], [9.02, 11.03, 13.08], [6.23, 4.46, 0.59], [6.75, 0.93, 13.85], [9.35, 2.59, 5.06], [5.39, 11.77, 7.81], [12.46, 11.44, 11.75], [7.96, 12.89, 2.48], [14.0, 8.63, 3.01], [11.69, 1.4, 1.99], [6.02, 7.96, 7.24], [2.94, 7.26, 10.68], [0.18, 5.78, 9.57], [3.47, 6.82, 5.28], [11.19, 6.49, 1.48], [8.62, 6.65, 5.15], [4.87, 7.8, 2.0], [1.04, 4.11, 5.78], [7.95, 10.08, 9.8], [11.88, 5.31, 4.31], [8.73, 8.83, 2.42], [1.55, 0.49, 5.44], [1.86, 1.91, 8.93], [11.65, 2.32, 7.95], [11.19, 8.01, 10.0], [0.55, 9.45, 9.03], [1.39, 10.22, 13.66], [0.63, 14.02, 13.94], [3.65, 4.93, 7.91], [3.21, 4.48, 2.6], [12.55, 7.82, 6.54], [9.28, 4.75, 9.83], [13.09, 13.34, 8.75], [9.32, 9.83, 6.32], [1.0, 12.31, 2.73], [6.94, 4.31, 7.03]], "Te": [[8.33, 6.88, 12.67], [0.87, 6.23, 13.96], [2.82, 3.19, 13.02], [5.94, 2.74, 10.72], [12.7, 11.71, 5.79], [5.2, 9.45, 12.87], [8.95, 13.3, 6.94], [9.52, 3.04, 13.16], [9.61, 0.04, 10.79], [11.64, 11.86, 1.49], [3.91, 13.3, 11.37], [5.73, 10.47, 4.44]]}}, "density": {"method": "The volume that VASP's r²SCAN+rVV10 gave after the learned potential's quench.", "known_error": "It was about 4% under the measured density in 32 chalcogenide glasses and films.", "g_per_cm3": 4.9}, "thermal_conductivity": {"method": "Calculated by the harmonic theory of Allen and Feldman, in r²SCAN+rVV10 without spin, by our plane-wave PAW DFT code. That relaxed the cell's atoms again at its volume, to 0.003 eV/Å, and found its force constants by perturbation theory, at 300 eV and Γ. They were interpolated to 4×4×4 wavevectors, with the long-ranged forces of the Born charges. A mode's diffusivity sums its couplings to the others by the heat flux, and we gave that sum's delta function a Gaussian's standard deviation of 0.4 meV, which is four spacings of the lower half of the modes. The modes have Bose–Einstein statistics, and the structure is frozen at every temperature. Anharmonicity, the long free paths of sound waves, any electrons' heat and a film's interfaces are left out.", "known_error": "It usually reads low, and it failed its check on changes. For about 35 chalcogenide glasses and films at room temperature, it gave a median of about 0.75 of the measured value, and 0.6 to 1.15 for eight in ten. Most bulk selenides read about 0.7, as did Ge₂Sb₂Te₅, the best-measured film, while one laboratory's films and two Te-rich glasses mostly read high. It followed the changes among bulk Ge–Ga–Se glasses, but among like tellurides it did worse than assuming none. Other temperatures are unchecked, and many such glasses soften or crystallise below 600 K.", "at_300_k_w_per_m_k": 0.179, "along_x_y_and_z_at_300_k_w_per_m_k": [0.188, 0.194, 0.157], "by_temperature_w_per_m_k": {"100 K": 0.16, "150 K": 0.171, "200 K": 0.176, "250 K": 0.178, "300 K": 0.179, "400 K": 0.181, "500 K": 0.181, "600 K": 0.182}}, "dielectric_response": {"method": "Perturbation theory in r²SCAN+rVV10 by our DFT code, on one shifted k-point, with the ions' part from the harmonic modes at Γ. One soft mode can dominate that part in a cell.", "known_error": "These weren't checked against measurements, and defect levels in a quenched cell's gap can inflate them. In 99 chalcogenide cells the electronic constant was a median 6% above that of a method in VASP, and the static one 9%. In this cell, the program warned that the k-points may be too few for this response.", "electronic_dielectric_constant": 12.1, "static_dielectric_constant": 21.2, "mean_born_charges_e": {"Ge": 1.99, "Se": -2.0, "Te": -1.29}}, "run_times": ["r²SCAN+rVV10 relaxation, perturbation theory with a field and Allen–Feldman sums in our DFT code (100 atoms): 971 s on 16 vCPUs (AMD EPYC)."]}